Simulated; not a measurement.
{"formula": "Li5La5Si4N12", "space_group": "P-4b2", "property": "self-trapping of a carrier as a small polaron", "of": {"carrier": "electron"}, "method": {"name": "r²SCAN supercell at one k-point, searched from several distortions in PBEsol, with the carrier's self-interaction avoided by taking its energy from an orbital of the distorted, neutral cell and its forces from a run with a twentieth of it", "program": "VASP 6.6.1, with our DFT code for the permittivities", "known_error": "In 34 cases in oxides and halides, of which only three were free holes, it agreed with measurement on whether a carrier traps itself."}, "notes": ["Only a few of the crystal's bonds and sites were distorted, so a trap elsewhere isn't ruled out.", "The remaining notes are on the crystal's structure and ground state.", "The gap in r²SCAN is typically 20 to 30% too narrow, by our tests."], "caution": "Some of these results are doubtful; see the notes after them.", "structure": {"cell": {"a": 11.043, "c": 5.586}, "sites": [["Li", "2c", 0, 0.5, 0], ["Li", "8i", 0.1153, 0.293, 0.1443], ["La", "2d", 0, 0.5, 0.5], ["La", "8i", 0.1178, 0.8773, 0.2672], ["Si", "8i", 0.1105, 0.7323, 0.7628], ["N", "4g", 0.2128, 0.7128, 0], ["N", "4h", 0.1722, 0.6722, 0.5], ["N", "8i", 0.0301, 0.3325, 0.8051], ["N", "8i", 0.1062, 0.8909, 0.734]], "relaxed_in": "r²SCAN", "starting_structure": "a calculated one from the Materials Project"}, "values": {"trapping_energy_eV": 0.0}, "ground_state": {"method": "r²SCAN", "program": "our DFT code", "energy_above_hull_meV_per_atom": 0, "magnetic_order": "none"}, "notes_on_the_results": {"notes": ["The supercell has 104 atoms, and its images lie 11.2 Å apart. In that cell, at one mean-value k-point, away from Γ, VASP relaxed three starting distortions with PBEsol, in which none bound the electron, and then the likeliest of them with r²SCAN. In r²SCAN, at that k-point, the undistorted cell's lowest empty orbital is 80% on La and 17% on N, counting only what lies within spheres about the atoms, which would miss much of it if it is s-like.", "No self-trapped electron was found. From the likeliest starting structure it spread too far to count as localised in both functionals, even when the forces that it exerts on the atoms were artificially increased. So the trapping energy is given as 0. A large polaron, wider than the cell, isn't ruled out.", "A starting distortion around a single atom was calculated for La, and for no other element. Much of the conduction-band bottom lies on La, whose 4f levels r²SCAN puts too low, so the result is less certain than usual."]}, "run_times": {"this_property": ["Our DFT code, r²SCAN single point (52 atoms, 12 k-points): 20 s on 4 vCPUs (Intel Xeon).", "Our DFT code, r²SCAN DFPT Γ-point phonons, permittivity and Born charges with their ground state (52 atoms, 24 k-points, further k-points of its own for the field's response): 1.8 min on 16 vCPUs (AMD EPYC).", "pydefect, finite-size charge corrections, 2 runs: 3 s each on 4 vCPUs (AMD EPYC)."]}}